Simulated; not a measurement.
{"formula": "CoPd9Zn2", "space_group": "P4/mmm", "property": "altermagnetism and spin splitting", "method": {"name": "r²SCAN", "program": "dft", "known_error": "Its classing of a given order agreed with a second analysis for all 137 antiferromagnets in our tests, so it is as sure as the calculated order and structure."}, "notes": ["These values belong to the calculated collinear order, which may well not be the real one, and another order would have others.", "The remaining notes are on the crystal's structure and ground state.", "r²SCAN puts the magnetic metals Cr, Fe and Co too low in energy beside many of their compounds, so one that has been made can seem unstable, most of all where that element is among its competing phases.", "r²SCAN can give a metal moments that are too large, or that the real one lacks, and can choose the wrong order."], "caution": "The crystal's structure or ground state is in some doubt; see the notes after the results.", "values": {"is_altermagnet": false, "largest_spin_moment_within_a_sphere_μB": 2.3}, "structure": {"cell": {"a": 3.844, "c": 11.709}, "sites": [["Co", "1a", 0, 0, 0], ["Pd", "1c", 0.5, 0.5, 0], ["Pd", "2e", 0, 0.5, 0.5], ["Pd", "2h", 0.5, 0.5, 0.3313], ["Pd", "4i", 0, 0.5, 0.1641], ["Zn", "2g", 0, 0, 0.3343]], "relaxed_in": "r²SCAN", "starting_structure": "a calculated one from the Alexandria database"}, "ground_state": {"method": "r²SCAN", "program": "dft", "energy_above_hull_meV_per_atom": 41, "magnetic_order": "antiferromagnetic", "kind_of_order_is_decided_in_this_method": false}, "notes_on_the_results": {"notes": ["In the calculated order, spins are parallel out to 11.53 Å, and opposed in all of the Co–Co pairs at 11.71 Å and in none at 12.16 Å. The real crystal's pattern can be another.", "It isn't an altermagnet, since a translation takes one spin's atoms to the other's, which makes the two spins' bands the same at every k-point. None of the orders that were searched is one.", "The remaining notes are on the crystal's structure and ground state.", "The magnetic order is undecided, since the lowest states are too close to rank with confidence."]}}